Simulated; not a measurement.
{"material": "amorphous SiO₂/largely crystalline HfO₂ with an oxide layer of 75% B and 25% Hg", "family": "dipole layers between amorphous silica and largely crystalline hafnia", "design": {"dopant": "Hg", "codopant": "B", "share": 75}, "added_cations_1e14_per_cm2": {"B": 5.44, "Hg": 1.81}, "method": "Learned potentials made this structure. NEP89 quenched the two films, and PET-MAD relaxed them, and then, with every mass set to 25 u, melted the middle of the stack at 5000 K, held it at 3200 K for 4.5 ps, cooled it to 1400 K in 9 ps and then to 100 K, and relaxed it. r²SCAN at 500 eV (PAW, Γ point, dipole correction) then relaxed it for up to 12 steps, towards 0.12 eV/Å. Atoms tagged 0 stayed where the potentials put them, and those tagged 2 moved as one body. The undoped stacks' and crystalline oxides' values were calculated beforehand in the DFT code, with the same PAW files. A threshold shift is the vacuum step of a blank, which is the same stack with a layer of HfO₂, less this stack's.", "check_against_measurements": "This method missed its check: for six elements, differences between mean shifts were 0.32 V off, where 0.25 was allowed and predicting no change gives 0.44. That supports a large change's direction, and not its size. The other quantities are unchecked. No measured shift was compared for B. No measured shift was compared for Hg.", "limits": "There is no silicon channel, gate metal or fixed charge, and the layer was put at the interface by hand. The potentials have no explicit long-range electrostatics. PET-MAD's energies favour large dipoles more than r²SCAN's do, so it probably exaggerates differences between layers. The slab's free faces can set its gap. The melt's height is fixed by an assumed volume for each oxide, which the added thickness mostly repeats.", "note": "This is one small glass. Its step scatters from glass to glass by 0.6 to 1.2 V, depending on the layer, so only the mean of many is a prediction. A state's shares are as the DFT code divides it among the atoms, and another division would give other shares.", "zero_of_the_shifts": "The blank only adds HfO₂ to HfO₂, which should shift nothing, yet its vacuum step lies 0.26 ± 0.05 V from that of the stack with no layer, for an unknown cause. So the zero of these shifts is unsure by about that much, and those from the blank were mostly more negative than the measured ones.", "threshold_shift_of_all_cells_V": {"mean": -0.563, "standard_error": 0.1, "cells": 96, "mean_from_the_stack_with_no_layer": -0.303}, "r2SCAN": {"vacuum_step_hafnia_less_silica_eV": 1.027, "slab_gap_eV": 1.435, "highest_filled_state_shares": {"O": 0.95, "Si": 0.0, "Hf": 0.05, "B": 0.0, "Hg": 0.0}, "lowest_empty_state_shares": {"O": 0.49, "Si": 0.05, "Hf": 0.03, "B": 0.01, "Hg": 0.43}, "threshold_shift_V": -2.702, "largest_force_left_eV_per_angstrom": 0.12, "dopants": {"B": {"effective_coordination_number": 2.94, "oxygen_bond_angstrom": 1.369, "share_of_its_oxygens_on_Si": 0.18, "share_of_its_oxygens_on_Hf": 0.76}, "Hg": {"effective_coordination_number": 1.95, "oxygen_bond_angstrom": 1.994, "share_of_its_oxygens_on_Si": 0.25, "share_of_its_oxygens_on_Hf": 0.75}}, "Si_O_Si_bridges": 46, "oxygens_on_one_Si": 4, "O_O_bonds": 0}, "structure_from_the_learned_potentials": {"cell_angstrom": [10.5, 10.5, 29.0], "elements": "O O O Si O O O Si Si Si O O O O Si O O O O O O O O O O Si Si O O O Si Si O Si O O Si O O O Si Si Si O Si O O Si O O O O O O O O Si O Si O O Si Si O Si O Si Si O Si O O O Hf O O Hf O O Hf O O O Hf O O Hf Hf Hf O O Hf Hf O O O Hf Hf O O O O O O O Hf O Hf Hf Hf O O O O O O O Hf O O Hf O O Hf O Hf O O O Hf Hf O Hf O O O O O O O O Hf Hf O O B B O B Hg Hg O O B O O O B O O O B O", "tags": "1001110110101101100000101001101011100010000010100111001000101100001101112212211111121222211122112122221221111212122211112211211111112121122221211111111111111111111", "positions_angstrom": [[8.045, 10.403, 12.13], [8.244, 7.063, 5.232], [1.873, 1.411, 7.052], [3.164, 4.085, 12.221], [5.36, 2.018, 15.084], [2.479, 6.306, 10.196], [1.326, 9.439, 7.321], [7.138, 6.243, 10.964], [9.789, 2.621, 9.682], [7.905, 9.722, 8.528], [6.567, 2.186, 12.111], [9.821, 8.393, 6.511], [0.136, 3.289, 14.266], [2.332, 3.094, 13.221], [4.308, 3.884, 6.441], [0.181, 10.294, 10.983], [5.633, 3.55, 10.154], [9.495, 9.501, 8.858], [7.973, 9.884, 5.317], [5.726, 4.216, 5.718], [7.394, 2.097, 5.585], [3.8, 10.243, 7.546], [1.225, 7.987, 11.739], [7.485, 3.846, 7.634], [7.482, 5.947, 9.418], [7.238, 3.66, 6.021], [0.405, 1.994, 6.801], [0.562, 2.371, 10.754], [7.258, 4.817, 11.794], [1.698, 5.361, 7.788], [5.189, 7.567, 12.491], [2.68, 9.256, 8.168], [3.114, 3.706, 10.63], [1.528, 9.407, 11.053], [8.566, 1.791, 10.362], [7.784, 0.582, 7.647], [1.443, 4.853, 6.257], [3.001, 4.612, 5.746], [2.139, 6.385, 20.561], [8.394, 4.509, 5.243], [8.338, 4.94, 8.492], [3.43, 1.327, 7.441], [1.965, 6.646, 8.727], [0.536, 7.417, 8.784], [7.27, 9.159, 11.412], [4.382, 4.26, 8.045], [9.367, 4.174, 9.528], [0.031, 8.687, 7.913], [7.431, 8.528, 7.489], [2.421, 9.49, 9.747], [2.295, 0.193, 11.936], [5.53, 6.975, 13.903], [0.649, 3.451, 6.164], [0.347, 5.81, 5.454], [7.04, 9.647, 9.875], [4.195, 2.248, 6.354], [9.213, 5.822, 5.769], [9.158, 5.789, 7.396], [6.079, 3.684, 11.709], [9.852, 1.128, 5.921], [3.6, 7.852, 12.212], [0.852, 1.094, 11.699], [8.248, 0.815, 6.093], [3.086, 7.684, 8.108], [8.273, 8.459, 6.074], [10.147, 2.132, 8.196], [2.427, 6.864, 11.703], [4.205, 3.388, 9.42], [3.798, 1.894, 8.913], [8.007, 1.497, 11.864], [6.48, 6.043, 16.625], [5.575, 6.621, 11.202], [9.187, 1.128, 21.492], [5.264, 9.965, 22.193], [9.78, 7.612, 16.729], [3.99, 2.822, 23.39], [5.463, 6.286, 21.88], [2.739, 9.77, 19.264], [9.588, 8.021, 21.032], [2.228, 6.146, 16.971], [8.321, 4.85, 17.531], [9.278, 5.858, 15.165], [8.313, 2.517, 19.016], [2.883, 7.848, 23.136], [8.135, 9.645, 19.426], [1.095, 4.498, 21.697], [5.357, 2.752, 21.85], [7.817, 1.086, 23.028], [0.426, 6.495, 21.68], [5.854, 9.034, 12.182], [6.167, 0.793, 17.979], [5.093, 7.316, 15.915], [2.643, 4.501, 22.999], [3.444, 9.803, 23.585], [9.043, 3.934, 21.192], [7.216, 7.173, 20.862], [0.025, 2.696, 21.957], [1.439, 2.399, 17.524], [6.062, 8.234, 22.682], [6.912, 6.073, 23.377], [3.849, 4.406, 21.354], [6.377, 4.471, 21.473], [5.15, 6.976, 19.603], [8.777, 9.607, 22.99], [1.189, 8.443, 22.227], [5.528, 0.08, 16.259], [8.908, 2.385, 12.9], [7.293, 1.032, 19.545], [9.572, 4.004, 19.119], [8.038, 7.707, 22.551], [3.848, 0.776, 17.074], [9.186, 2.755, 23.509], [3.797, 5.652, 15.689], [1.512, 2.831, 23.562], [1.613, 6.257, 23.441], [1.167, 0.84, 22.022], [1.358, 7.436, 18.322], [6.568, 8.309, 19.163], [5.478, 2.324, 19.81], [10.031, 2.889, 17.026], [10.274, 9.936, 21.428], [3.917, 7.876, 21.478], [0.369, 9.571, 19.496], [4.232, 0.943, 19.024], [6.201, 0.142, 23.768], [2.365, 4.414, 19.767], [5.388, 9.817, 20.006], [1.203, 0.489, 17.847], [7.434, 3.178, 15.025], [3.264, 7.603, 19.394], [8.997, 4.044, 15.804], [7.238, 0.749, 15.245], [7.949, 4.399, 22.875], [1.19, 4.538, 17.949], [6.48, 1.024, 21.463], [10.054, 5.944, 19.7], [4.554, 9.266, 14.984], [6.711, 2.838, 23.358], [9.342, 6.132, 22.887], [3.867, 1.026, 21.514], [4.068, 6.114, 23.399], [9.9, 7.747, 18.75], [2.742, 1.222, 23.161], [0.607, 2.867, 19.794], [6.047, 8.747, 17.104], [7.538, 6.007, 17.454], [10.174, 6.74, 15.765], [0.994, 6.546, 15.456], [1.581, 3.114, 14.406], [4.626, 3.856, 15.481], [3.426, 10.144, 13.637], [2.979, 2.62, 18.87], [7.905, 7.013, 18.297], [1.472, 10.099, 18.822], [0.416, 1.23, 13.236], [2.466, 5.514, 12.567], [4.752, 4.031, 12.606], [10.096, 2.297, 13.483], [3.591, 7.696, 17.211], [7.928, 7.634, 11.422], [2.077, 2.881, 15.602], [6.768, 1.991, 15.073], [3.409, 5.529, 18.576]]}, "structure_after_r2SCAN": {"cell_angstrom": [10.5, 10.5, 29.0], "elements": "O O O Si O O O Si Si Si O O O O Si O O O O O O O O O O Si Si O O O Si Si O Si O O Si O O O Si Si Si O Si O O Si O O O O O O O O Si O Si O O Si Si O Si O Si Si O Si O O O Hf O O Hf O O Hf O O O Hf O O Hf Hf Hf O O Hf Hf O O O Hf Hf O O O O O O O Hf O Hf Hf Hf O O O O O O O Hf O O Hf O O Hf O Hf O O O Hf Hf O Hf O O O O O O O O Hf Hf O O B B O B Hg Hg O O B O O O B O O O B O", "tags": "1001110110101101100000101001101011100010000010100111001000101100001101112212211111121222211122112122221221111212122211112211211111112121122221211111111111111111111", "positions_angstrom": [[8.028, 10.48, 12.146], [8.244, 7.063, 5.232], [1.873, 1.411, 7.052], [3.166, 4.132, 12.176], [5.6, 2.772, 15.1], [2.471, 6.338, 10.203], [1.326, 9.439, 7.321], [7.118, 6.328, 10.945], [9.795, 2.627, 9.695], [7.905, 9.722, 8.528], [6.569, 2.272, 12.124], [9.821, 8.393, 6.511], [0.186, 3.473, 14.192], [2.328, 3.105, 13.116], [4.308, 3.884, 6.441], [0.176, 10.351, 11.024], [5.65, 3.555, 10.136], [9.495, 9.501, 8.858], [7.973, 9.884, 5.317], [5.726, 4.216, 5.718], [7.394, 2.097, 5.585], [3.8, 10.243, 7.546], [1.201, 8.021, 11.714], [7.485, 3.846, 7.634], [7.485, 5.975, 9.403], [7.238, 3.66, 6.021], [0.405, 1.994, 6.801], [0.57, 2.394, 10.748], [7.249, 4.902, 11.762], [1.698, 5.361, 7.788], [5.181, 7.718, 12.454], [2.68, 9.256, 8.168], [3.118, 3.749, 10.584], [1.522, 9.458, 11.08], [8.556, 1.828, 10.371], [7.784, 0.582, 7.647], [1.443, 4.853, 6.257], [3.001, 4.612, 5.746], [2.406, 7.208, 20.541], [8.394, 4.509, 5.243], [8.338, 4.94, 8.492], [3.43, 1.327, 7.441], [1.965, 6.646, 8.727], [0.536, 7.417, 8.784], [7.259, 9.257, 11.4], [4.382, 4.26, 8.045], [9.376, 4.182, 9.509], [0.031, 8.687, 7.913], [7.431, 8.528, 7.489], [2.387, 9.525, 9.741], [2.281, 0.242, 11.964], [5.625, 7.331, 13.898], [0.649, 3.451, 6.164], [0.347, 5.81, 5.454], [7.045, 9.722, 9.855], [4.195, 2.248, 6.354], [9.213, 5.822, 5.769], [9.158, 5.789, 7.396], [6.084, 3.757, 11.695], [9.852, 1.128, 5.921], [3.575, 7.91, 12.21], [0.842, 1.151, 11.76], [8.248, 0.815, 6.093], [3.086, 7.684, 8.108], [8.273, 8.459, 6.074], [10.147, 2.132, 8.196], [2.41, 6.913, 11.717], [4.219, 3.388, 9.42], [3.798, 1.894, 8.913], [8.011, 1.583, 11.902], [6.802, 6.802, 16.556], [5.561, 6.713, 11.195], [9.448, 1.952, 21.452], [5.524, 10.788, 22.152], [10.05, 8.191, 16.667], [4.25, 3.646, 23.35], [5.723, 7.109, 21.84], [2.995, 10.584, 19.254], [9.852, 8.836, 20.974], [2.415, 6.988, 16.944], [8.634, 5.649, 17.46], [9.794, 6.433, 15.037], [8.539, 3.34, 19.011], [3.144, 8.671, 23.096], [8.409, 10.44, 19.373], [1.356, 5.322, 21.657], [5.617, 3.576, 21.81], [8.078, 1.909, 22.988], [0.686, 7.318, 21.64], [5.776, 9.183, 12.021], [6.477, 1.585, 17.88], [5.334, 8.004, 15.922], [2.904, 5.324, 22.959], [3.704, 10.626, 23.545], [9.309, 4.768, 21.15], [7.477, 7.994, 20.817], [0.285, 3.52, 21.917], [1.663, 3.211, 17.509], [6.323, 9.057, 22.641], [7.172, 6.896, 23.337], [4.11, 5.229, 21.314], [6.638, 5.294, 21.433], [5.404, 7.786, 19.544], [9.038, 10.43, 22.95], [1.449, 9.266, 22.187], [5.801, 0.79, 16.228], [8.942, 2.521, 12.847], [7.541, 1.821, 19.502], [9.792, 4.823, 19.106], [8.299, 8.53, 22.511], [4.121, 1.446, 17.017], [9.446, 3.579, 23.469], [4.012, 6.337, 15.781], [1.773, 3.654, 23.522], [1.874, 7.08, 23.401], [1.428, 1.663, 21.981], [1.613, 8.304, 18.3], [6.836, 9.102, 19.14], [5.745, 3.104, 19.745], [10.249, 3.629, 17.009], [10.535, 10.759, 21.388], [4.177, 8.699, 21.438], [0.619, 10.403, 19.456], [4.489, 1.746, 18.961], [6.461, 0.966, 23.727], [2.638, 5.237, 19.736], [5.668, 10.644, 19.942], [1.486, 1.3, 17.82], [7.707, 3.869, 14.904], [3.519, 8.421, 19.383], [9.242, 4.723, 15.765], [7.441, 1.441, 15.063], [8.21, 5.222, 22.835], [1.459, 5.344, 17.828], [6.741, 1.847, 21.423], [10.347, 6.757, 19.648], [4.941, 9.896, 14.868], [6.971, 3.661, 23.318], [9.602, 6.955, 22.847], [4.127, 1.849, 21.474], [4.329, 6.937, 23.359], [10.149, 8.544, 18.72], [3.003, 2.045, 23.12], [0.867, 3.713, 19.717], [6.308, 9.472, 17.064], [7.842, 6.798, 17.407], [10.55, 7.451, 15.644], [1.374, 7.508, 15.284], [1.627, 3.364, 14.328], [4.824, 4.56, 15.533], [3.582, 10.421, 13.578], [3.248, 3.437, 18.794], [8.17, 7.795, 18.271], [1.735, 10.911, 18.804], [0.387, 1.33, 13.281], [2.448, 5.546, 12.554], [4.75, 4.147, 12.546], [10.107, 2.448, 13.491], [3.847, 8.485, 17.145], [7.9, 7.725, 11.396], [2.206, 3.458, 15.496], [6.998, 2.708, 14.989], [3.619, 6.394, 18.552]]}, "run_times": ["melt and quench of 2 cells with the learned potential PET-MAD, 64 runs (163 atoms): 2,008 to 6,392 s each on 4 vCPUs (AMD EPYC, Intel Xeon).", "r²SCAN relaxation, 120 runs (163 atoms): 135 to 1,587 s each on 16 vCPUs (AMD EPYC, Intel Xeon).", "HSE06 single point, 3 runs (163 atoms): 745 to 1,022 s each on 16 vCPUs (Intel Xeon)."]}